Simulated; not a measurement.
{"formula": "PtAg2Au4", "space_group": "C2/m", "property": "band gap", "method": {"name": "HSE06, without phonons or spin–orbit coupling", "program": "dft", "known_error": "In our tests HSE06 closed several narrow gaps, of up to 0.3 eV, and an optical one of 0.75 eV. A zero can also be false where the real crystal has a lower symmetry."}, "structure": {"cell": {"a": 14.3, "b": 2.813, "c": 6.91, "beta": 117.25}, "sites": [["Pt", "2a", 0, 0, 0], ["Ag", "4i", 0.2218, 0, 0.1674], ["Au", "4i", 0.0861, 0, 0.7168], ["Au", "4i", 0.3797, 0, 0.6134]], "relaxed_in": "r²SCAN", "starting_structure": "a calculated one from the Alexandria database"}, "values": {"band_gap_eV": 0.0, "band_gap_with_spin_orbit_eV": null}, "ground_state": {"method": "r²SCAN", "program": "dft", "energy_above_hull_meV_per_atom": 78, "band_gap_eV": 0.0, "band_gap_with_spin_orbit_eV": 0.0, "magnetic_order": "none"}, "notes_on_the_results": {"notes": ["HSE06 with spin–orbit coupling wasn't run, since so plain a metal would have no gap with it either."]}, "run_times": {"this_property": ["HSE06 single point with band energies (7 atoms, 144 k-points, bands at 13 k-points): 39 s on 16 vCPUs (Intel Xeon)."]}}